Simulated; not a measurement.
{"formula": "Nb4B3C2", "space_group": "Cmcm", "property": "optical response and colour of a metal", "method": {"name": "r²SCAN", "program": "dft", "known_error": "In our tests on 21 metals, its reflectance near 633 nm missed the measured one by 4 percentage points in the median, but by 19 to 28 in copper, TiN and AuAl₂, and in an earlier test by 38 in VN."}, "notes": ["The spectrum is that of independent particles, without local fields or spin–orbit coupling. The free electrons' damping isn't calculated, but taken as 0.1 eV. The transitions between bands are smeared by 0.1 eV, and their lifetimes, which would smooth peaks and dips, are left out.", "A reflectance is a flat surface's at normal incidence, and the colour is that of its mirror reflection in daylight. They and ε are means over polarisations. The film is free-standing and has that mean ε, and the sunlight is AM1.5G. The sphere is far smaller than the wavelength, and a value for a range is a mean over photon energy.", "The lowest plasmon is taken as the first energy at which ε₁ rises through zero with an ε₂ under 2, or under 5 if that zero is sharp. The strongest peak of energy loss can lie far higher. Over 8 eV ε₁ often grazes zero, so the plasmon can be many eV wide, and another zero could have counted. Its energy hasn't been tested against measurement."], "structure": {"cell": {"a": 3.241, "b": 37.617, "c": 3.142}, "sites": [["Nb", "4c", 0, 0.0358, 0.25], ["Nb", "4c", 0, 0.6618, 0.25], ["Nb", "4c", 0, 0.7807, 0.25], ["Nb", "4c", 0, 0.8946, 0.25], ["B", "4c", 0, 0.4398, 0.25], ["B", "4c", 0, 0.4882, 0.25], ["B", "4c", 0, 0.5857, 0.25], ["C", "4c", 0, 0.7201, 0.25], ["C", "4c", 0, 0.8381, 0.25]], "relaxed_in": "r²SCAN", "starting_structure": "a measured one from the Crystallography Open Database"}, "values": {"unscreened_plasma_energy_of_free_electrons_eV": 3.69, "least_unscreened_plasma_energy_over_polarisations_eV": 2.09, "polarisation_of_plasmon_and_onset": "along c", "lowest_plasmon_eV": 22.9, "interband_onset_eV": null, "reflectance_percent": {"450 nm": 57, "550 nm": 64, "633 nm": 58, "650 nm": 58}, "permittivity_at_633_nm": {"ε1": 4.1, "ε2": 37}, "interband_ε2": {"0.5 eV": 59, "0.75 eV": 39, "1 eV": 31, "1.25 eV": 30, "1.5 eV": 30, "2 eV": 36, "3 eV": 15, "5 eV": 12}, "colour_CIELAB": {"L*": 83, "a*": -4, "b*": 4, "C*": 6}, "sunlight_absorbed_by_an_opaque_piece_percent": 41, "daylight_through_a_10_nm_film_percent": 14, "width_of_hyperbolic_range_eV": 0.0, "absorption_of_a_small_sphere_in_water_um2_per_um3": {"400 to 700 nm": 12, "700 to 1350 nm": 4.0}, "mean_interband_ε2_from_800_to_2500_nm": 35}, "ground_state": {"method": "r²SCAN", "program": "dft", "energy_above_hull_meV_per_atom": 0, "magnetic_order": "none"}, "notes_on_the_results": {"notes": ["The DFT code found the electrons' ground state again for the spectrum, with its own PAW datasets, at the structure that an earlier build had relaxed. The spectrum's ε₁ includes, at each photon energy, the part from the empty bands above those that are summed, and from the atoms' cores where their datasets allow that.", "The free electrons' plasma energy is 3.69 eV (4.2 along a, 2.1 along b and 4.4 along c). The plasmon is given for light polarised along c, where the crystal conducts best. That polarisation's ε₁ first rises through zero at 1.21 eV, but with an ε₂ of 28 that is too damped to count as a plasmon. The lowest zero that is sharp, or has little loss, is the plasmon at 22.90 eV.", "Up to 8 eV, the mean ε₂ of the transitions between bands has a local peak of 38 at 1.9 eV. For light polarised along c, the ε₂ of the transitions between bands is already over 1 at 0.3 eV, the lowest energy that is looked at, so no onset is given. A clear window, in which it stays under 1 just above the plasmon, is looked for only where the plasmon lies under 5 eV.", "At 633 nm, by axis, ε is 5.9 + 25i along a, −3.0 + 66i along b and 9.3 + 21i along c. Depending on the polarisation, it reflects 54% along a, 71% along b and 50% along c, a contrast of 21 points.", "The absorption of a small sphere of it in water has no strong, clear peak between 0.5 and 5 eV, but rises to 41 μm² per μm³ by 5 eV. The sphere's plasmon needs ε₁ near −3.5 and a small ε₂.", "From 4.55 eV to 5.97 eV, ε₁ is negative for one polarisation and positive for another, and that is the widest of several such stretches. But to count as hyperbolic it has to be larger in size than ε₂ in both, and no such range is 0.05 eV wide. Within that stretch it comes nearest at 4.97 eV, where ε is 1.0 + 12i along a, −1.0 + 12i along b and 0.58 + 11i along c."]}, "run_times": {"this_property": ["r²SCAN single point with independent-particle optics (18 atoms, 352 k-points, 109 empty bands, k·p interpolation between 176 of the k-points): 66 s on 16 vCPUs (Intel Xeon)."]}}